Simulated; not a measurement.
{"formula": "CsCl", "space_group": "Pm-3m", "property": "the gap in a hybrid made for molecules, with unscreened exchange at long range", "method": {"name": "a long-range corrected hybrid, starting from the crystal as relaxed in r²SCAN+rVV10", "program": "dft", "settings": {"hybrid": "CAM-B3LYP"}, "run_in": "CAM-B3LYP", "as_run": ["The DFT code calculated the crystal as relaxed in r²SCAN+rVV10, with no atom moved, in CAM-B3LYP, which has 19% exact exchange at short range and 65% at long range, with parameters fitted to molecules."], "in_general": "CAM-B3LYP (Yanai et al., 2004) and LC-ωPBE (Vydrov and Scuseria, 2006) lack a crystal's screening. Spin–orbit coupling and zero-point motion are left out. Allowing for those, in our tests CAM-B3LYP's gaps were 1 to 3 eV too wide in semiconductors and main-group oxides, and LC-ωPBE's 4 to 5, reaching 5 and 7 with partly filled d shells. CAM-B3LYP was within about 1 eV in alkali halides and alkaline-earth fluorides. The DFT code gives the levels and the moments. Our own scripts find the band edges, taking levels between the k-mesh's points from a like hybrid of shorter range."}, "notes": ["The DFT code calculated the crystal as relaxed in r²SCAN+rVV10, with no atom moved, in CAM-B3LYP, which has 19% exact exchange at short range and 65% at long range, with parameters fitted to molecules."], "structure": {"cell": {"a": 4.085}, "sites": [["Cs", "1a", 0, 0, 0], ["Cl", "1b", 0.5, 0.5, 0.5]], "relaxed_in": "r²SCAN+rVV10", "starting_structure": "a measured one from the Crystallography Open Database"}, "values": {"band_gap_by_CAM-B3LYP_in_eV": 9.71}, "notes_on_the_results": {"notes": ["Band gap (CAM-B3LYP): 9.71 eV, direct, at Γ. r²SCAN+rVV10's own gap is 5.81 eV, and direct."]}, "run_times": {"this_calculation": ["CAM-B3LYP single point (2 atoms, 5×5×5 k-mesh): 8 s on 16 vCPUs (Intel Xeon).", "The DFT code, double-range-separated hybrid single point with band energies (2 atoms, 5×5×5 k-mesh, bands at 4 k-points): 6 s on 16 vCPUs (AMD EPYC).", "Together these used 3.7 vCPU-minutes."]}}